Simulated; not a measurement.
{"formula": "C12H9Cl4NO", "space_group": "P-1", "property": "spin–orbit splittings at the band edges", "method": {"name": "r²SCAN with spin–orbit coupling", "program": "dft", "known_error": "In our tests on 11 semiconductors with no atom heavier than tellurium, r²SCAN's split-off energies were typically 5% under the measured ones (in Carrier and Wei, arXiv:cond-mat/0403409), while its gaps are usually too narrow, and its spin splittings have had only one test against measurement (Sakano et al., arXiv:1205.3005)."}, "notes": ["The bands, and so the gap, were made self-consistent with spin–orbit coupling, with no atom moved.", "The crystal has an inversion, which with time reversal keeps every level twofold, so no band's spins are split.", "The remaining notes are on the crystal's structure and ground state.", "In a crystal of molecules, the gap in r²SCAN+rVV10 was typically 35 to 45% narrower than by G₀W₀ in our tests."], "values": {"r²SCAN_gap_without_the_coupling_eV": 3.69, "r²SCAN_gap_with_the_coupling_eV": 3.69, "valence_top_at": "Γ", "conduction_bottom_at": "Γ", "valence_spin_splitting_meV": 0, "valence_spin_splitting_coefficient_α_eV_Å": 0, "conduction_spin_splitting_meV": 0, "conduction_spin_splitting_coefficient_α_eV_Å": 0}, "structure": {"cell": {"a": 7.089, "b": 9.268, "c": 10.701, "alpha": 98.82, "beta": 107.71, "gamma": 102.66}, "sites": [["C", "2i", 0.029, 0.1329, 0.3996], ["C", "2i", 0.0727, 0.2555, 0.5065], ["C", "2i", 0.0828, 0.6766, 0.4906], ["C", "2i", 0.1561, 0.352, 0.9932], ["C", "2i", 0.1607, 0.9209, 0.7041], ["C", "2i", 0.1756, 0.3966, 0.8787], ["C", "2i", 0.2346, 0.4578, 0.1173], ["C", "2i", 0.274, 0.5461, 0.8867], ["C", "2i", 0.2748, 0.7276, 0.5926], ["C", "2i", 0.3138, 0.8493, 0.7004], ["C", "2i", 0.3287, 0.6092, 0.1243], ["C", "2i", 0.3526, 0.6546, 0.0094], ["H", "2i", 0.0542, 0.5821, 0.4075], ["H", "2i", 0.1124, 0.3125, 0.7834], ["H", "2i", 0.1902, 1.0161, 0.7868], ["H", "2i", 0.2233, 0.295, 0.5852], ["H", "2i", 0.2889, 0.5805, 0.7969], ["H", "2i", 0.3951, 0.674, 0.5887], ["H", "2i", 0.3815, 0.1321, 0.2157], ["H", "2i", 0.4674, 0.8221, 0.9367], ["H", "2i", 0.4555, -0.008, 0.1452], ["O", "2i", 0.4514, 0.8001, 0.0238], ["N", "2i", 0.5019, 0.8948, 0.8101], ["Cl", "2i", 0.0319, 0.165, 0.9801], ["Cl", "2i", 0.2199, 0.0437, 0.3951], ["Cl", "2i", 0.218, 0.4014, 0.2604], ["Cl", "2i", 0.4194, 0.7442, 0.2742]], "relaxed_in": "r²SCAN+rVV10", "starting_structure": "a measured one from the Crystallography Open Database"}, "ground_state": {"method": "r²SCAN+rVV10", "program": "dft", "energy_above_hull_meV_per_atom": 263, "magnetic_order": "none"}, "notes_on_the_results": {"notes": ["Without the coupling, neither edge is a threefold level that lies clear of the other bands, so no split-off energy is given."]}, "run_times": {"this_property": ["r²SCAN single point, 2 runs (54 atoms): 5 s (18 k-points) and 31 s (60 k-points) on 16 vCPUs.", "r²SCAN single point with band energies, 2 runs (54 atoms, 18 k-points): 13 s (bands at 15 k-points) and 34 s (bands at 74 k-points) on 16 vCPUs (Intel Xeon).", "r²SCAN+SOC single point with band energies (54 atoms, 18 k-points, with a search for the band edges over many further k-points): 40 s on 16 vCPUs (Intel Xeon).", "Together these used 33 vCPU-minutes."]}}